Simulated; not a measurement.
{"property": "formation energy and charge levels of a defect in a 2D semiconductor or insulator", "host": "monolayer WSe₂ (2H)", "formula": "WSe2", "defect": "vanadium (V) on a site of W beside C on a site of Se", "symbol": "V_W–C_Se", "series": ["Atoms on a site of W, beside C on a site of Se, in monolayer WSe₂, with what is put in changing", "Monolayers with V on the site of a cation beside C on the site of an anion, with the host changing"], "method": "Plane-wave PAW DFT in our DFT code, on a free-standing monolayer that repeats only in its plane, with no symmetry and no vibrations. r²SCAN+rVV10 made 73 rough relaxations in a cell of 48 sites at one k-point, from different sites, remade bonds, random moves and net spins, and from the lowest neutral shapes among 120 relaxations in a learned potential. The search had no starts from the learned potential PET-MAD. In 3,051 other cases its starts gave a neutral form over 0.1 eV (4% of a typical gap) below the other first starts' in 1.0%, and such a form of another defect in 2.4%. That test covered only neutral states. r²SCAN+rVV10 relaxed the lowest few at each charge in the main cell of 108 sites at Γ, and HSE06, which has no dispersion here, relaxed the lowest few of those, and each charge's shape at the next. r²SCAN+rVV10 also tried HSE06's lowest. rev-vdW-DF2 relaxed only r²SCAN+rVV10's lowest, or failing that HSE06's. Each of these three functionals has its own lattice, which is held. Forces were brought under 0.025 eV/Å. The charges from −2 to +2 were tried. The screened hybrid is a single point on HSE06's structure. It is r²SCAN with a share of exact exchange that follows the sheet's calculated screening, from 6% at short range to 100% at long range. Spin–orbit coupling is only in the values that name it, which are single points with any moment along the normal. Each listed charge's lowest state in the main cell was tested by our DFT code's search for lower electronic states. A charged cell is corrected to a lone defect by our own form of the dielectric-slab correction (after Komsa and others, Phys. Rev. X 4, 031044), with r²SCAN+rVV10's static polarisabilities and the far atoms' potentials.", "lab_check_and_known_error": "This kind missed its lab check for levels, sites and ionisation energies, and passed it for the type of doping. The levels were measured by tunnelling in Mo and W dichalcogenides on substrates, while these sheets are free, and are themselves uncertain by 0.1 to 0.35 eV. With spin–orbit shifts added, HSE06's one-electron levels missed 21 measured depths by 0.30 eV on average (14% of the gap, against a mark of 10%), mostly by being shallower, and ordered 87% of clearly different pairs rightly. Its charge transition levels missed 12 by 0.29 eV (15%), the screened hybrid's by 0.27 (14%), and both ordered only 55% rightly. HSE06 had the measured type of doping in 24 of 26 cases, and the site, shape or spin in 10 of 14, some of them measured on thicker crystals, and two hosts' ionisation energies missed by 3% on average. Before doubtful measurements were set aside those were 25 of 29, 10 of 15 and, for three hosts, 6%. No formation energy was checked against a measurement. In r²SCAN+rVV10, and mostly in Mo and W dichalcogenides, a cell about twice as large moved formation energies and levels by 0.02 eV on average (under 1% of the mean energy or gap), though a shallow carrier's can move by 0.2. In that functional VASP repeated 49 formation energies to 0.02 eV on average (0.7% of their mean size), and 99 levels to under 0.01 eV (0.3% of the gap). In 59 cases from across this kind, a search with three times the starts found an HSE06 state that was over 0.1 eV lower (4% of a typical gap) at 10 of 195 charges, by up to 0.85 eV, though at none in a Mo or W dichalcogenide.", "definitions": "A defect counts as named while its guests stay near their sites and no other atom leaves its own by most of a bond. Other defects of the same atoms, such as swaps, weren't searched in full. Charge transition levels are thermodynamic, between the lowest shapes and spins found at each charge, and include the weakly screened energy of charging a sheet in vacuum. Of the band gaps, only the screened hybrid's and G₀W₀'s have that energy too, so a level just beyond another method's edge (a negative depth) can be inside a free sheet's gap. The screened hybrid's depths can be a few tenths of an eV too large, as its gap is mostly wider than G₀W₀'s and lacks spin–orbit coupling. A substrate or a dielectric would narrow the gap, and make donors and acceptors shallower. A carrier spreads over the cell if its mean weight on the outer half of the atoms is over 60% of that on all. A charge that is only such a carrier isn't counted, and a method that doesn't hold a charge has no value for its levels. A defect that is positive at mid-gap acts as a donor, and one that is negative as an acceptor, while a neutral one may still be a deep trap. There two charges are given where a level lies within 0.1 eV, and a neutral defect's spread carrier counts as given up. The screening length is 2π times the in-plane polarisability. One-electron levels are Kohn–Sham eigenvalues above that method's valence band, aligned by the far atoms with no charge correction. They're among the ten bands on either side of the last filled one, less those that spread over the cell. Without spin or spin–orbit coupling each holds two electrons. HSE06's solid reservoirs have r²SCAN+rVV10's cells, which are scaled to its own minimum unless they hold layers, chains or molecules. In a limit that is rich in one of the host's elements, the monolayer sets the other's, and no further compound is considered. A method in which the monolayer is unstable against its elements has no such limits. Heights count from the bent sheet, and nearest atoms are in Å from the defect's middle, with z along the normal. Moments are Hirshfeld's. A small v is a vacancy.", "notes": ["HSE06 suits metals poorly, so its formation energies that rest on metallic vanadium are less sure, though the levels don't rest on that. In HSE06, r²SCAN+rVV10 and rev-vdW-DF2 that metal has a cohesion of about 3.5, 4.9 and 5.6 eV an atom.", "In HSE06 the level to the charge +2 lies well inside the valence band, and isn't listed.", "In the screened hybrid the charge -2 is stable over less than 0.15 eV, which is within the method's error."], "host_values": {"lattice_constants_Å": {"HSE06": [3.287], "r²SCAN+rVV10": [3.299], "rev-vdW-DF2": [3.304]}, "bonds_in_HSE06_Å": {"W–Se": [2.52]}, "band_gap_eV": {"HSE06": 2.08, "screened hybrid": 2.58, "r²SCAN+rVV10": 1.7, "rev-vdW-DF2": 1.6, "r²SCAN+rVV10 with spin–orbit coupling": 1.41, "G₀W₀ from r²SCAN, on HSE06's structure": 2.35}, "valence_band_from_the_vacuum_eV": {"HSE06": -5.47, "screened hybrid": -5.77, "r²SCAN+rVV10": -5.34, "rev-vdW-DF2": -5.31, "r²SCAN+rVV10 with spin–orbit coupling": -5.09}, "static_screening_length_in_r²SCAN+rVV10_Å": 44.1, "formation_energy_eV_per_formula_unit": {"HSE06": -1.94, "r²SCAN+rVV10": -1.62, "rev-vdW-DF2": -1.48}}, "formation_energy_when_neutral_eV": {"from non-magnetic bcc V, graphite, bcc W and solid Se (P3_121)": {"HSE06": 2.88, "r²SCAN+rVV10": 2.71, "rev-vdW-DF2": 2.7}, "on the two limits": "They are lower bounds, since a guest's own compounds with the host's elements may form first, which can raise them by several eV.", "W-rich, with V from non-magnetic bcc V and C from graphite": {"HSE06": 1.91, "r²SCAN+rVV10": 1.9, "rev-vdW-DF2": 1.96}, "Se-rich, with V from non-magnetic bcc V and C from graphite": {"HSE06": 0.93, "r²SCAN+rVV10": 1.09, "rev-vdW-DF2": 1.21}}, "energy_to_part_it_into_its_two_neutral_defects_eV": {"HSE06": 0.23, "r²SCAN+rVV10": 0.1, "rev-vdW-DF2": -0.01}, "charge_with_the_Fermi_level_at_mid_gap": {"HSE06": "-1", "screened hybrid": "-1", "r²SCAN+rVV10": "-1", "rev-vdW-DF2": "-1"}, "charges_stable_within_the_gap": {"HSE06": [0, -1], "screened hybrid": [1, 0, -1, -2]}, "charge_transition_levels": [{"transition": "(+1/0)", "from_the_vacuum_eV": {"HSE06": -5.56, "screened hybrid": -5.58, "r²SCAN+rVV10": -5.55, "rev-vdW-DF2": -5.56}, "above_the_valence_band_eV": {"HSE06": -0.08, "screened hybrid": 0.19, "r²SCAN+rVV10": -0.2, "rev-vdW-DF2": -0.25}, "below_the_conduction_band_eV": {"HSE06": 2.16, "screened hybrid": 2.39, "r²SCAN+rVV10": 1.91, "rev-vdW-DF2": 1.85}}, {"transition": "(0/-1)", "from_the_vacuum_eV": {"HSE06": -4.59, "screened hybrid": -4.66, "r²SCAN+rVV10": -4.67, "rev-vdW-DF2": -4.77, "r²SCAN+rVV10 with spin–orbit coupling": -4.64}, "above_the_valence_band_eV": {"HSE06": 0.88, "screened hybrid": 1.11, "r²SCAN+rVV10": 0.67, "rev-vdW-DF2": 0.55, "r²SCAN+rVV10 with spin–orbit coupling": 0.45}, "below_the_conduction_band_eV": {"HSE06": 1.19, "screened hybrid": 1.47, "r²SCAN+rVV10": 1.03, "rev-vdW-DF2": 1.05, "r²SCAN+rVV10 with spin–orbit coupling": 0.96}}, {"transition": "(-1/-2)", "from_the_vacuum_eV": {"HSE06": -3.12, "screened hybrid": -3.2, "r²SCAN+rVV10": -3.2, "rev-vdW-DF2": -3.21, "r²SCAN+rVV10 with spin–orbit coupling": -3.2}, "above_the_valence_band_eV": {"HSE06": 2.36, "screened hybrid": 2.57, "r²SCAN+rVV10": 2.14, "rev-vdW-DF2": 2.11, "r²SCAN+rVV10 with spin–orbit coupling": 1.89}, "below_the_conduction_band_eV": {"HSE06": -0.28, "screened hybrid": 0.01, "r²SCAN+rVV10": -0.44, "rev-vdW-DF2": -0.51, "r²SCAN+rVV10 with spin–orbit coupling": -0.48}}], "agreement_of_the_methods": "HSE06, r²SCAN+rVV10 and rev-vdW-DF2 agree on the sign of the formation energy from the elements, and span 0.18 eV, or 6% of the largest. HSE06, screened hybrid, r²SCAN+rVV10 and rev-vdW-DF2 agree on its charge at mid-gap. From the vacuum, the 4 functionals' (+1/0) levels span 0.03 eV, or 1% of HSE06's gap. From the vacuum, the 4 functionals' (0/-1) levels span 0.18 eV, or 9% of HSE06's gap. From the vacuum, the 4 functionals' (-1/-2) levels span 0.09 eV, or 4% of HSE06's gap.", "states": [{"charge": 1, "method": "HSE06", "net_spin_μB": 2, "structure": "One V lies 0.07 Å along the normal from a site of W, with 1 C at 2.02 Å, 5 Se at 2.48 (×4) and 2.53 Å and 6 W at 3.25 (×2), 3.33 (×2) and 3.39 (×2) Å. One C lies 1.19 Å inwards from a site of Se, with 1 V at 2.02 Å, 2 W at 2.02 Å and 1 Se at 2.18 Å. The two sites are 2.52 Å apart. The V and the C are 2.03 Å apart.", "largest_moments_μB": ["V 1.14", "W 0.21", "W 0.21", "W 0.12", "W 0.12"], "Bader_charges_e": ["V +1.36", "C -1.08"], "one_electron_levels_in_the_gap_eV": {"HSE06": ["1.31: up, empty, 55% on W, 21% on Se, 20% on V", "1.72: up, empty, 51% on W, 25% on V, 21% on Se", "1.98: up, empty, 41% on Se, 33% on W, 14% on V, 11% on C", "2.01: up, empty, 57% on W, 26% on Se, 16% on V", "0.46: down, empty, 60% on W, 30% on Se, 7% on V", "0.66: down, empty, 55% on W, 27% on Se, 11% on V, 7% on C"]}, "charge_correction_eV": 0.73, "nearest_atoms": ["V 0.00 -1.30 -0.13", "C 0.00 0.66 0.39", "W -1.69 1.64 -0.14", "W 1.69 1.64 -0.14", "Se 0.00 0.62 -1.79", "Se -1.61 -2.14 1.56", "Se 1.61 -2.14 1.56", "Se 1.67 -2.23 -1.71", "Se -1.67 -2.23 -1.71", "Se 3.23 0.64 1.59", "Se -3.23 0.64 1.59", "Se -1.61 3.44 1.60", "Se 1.61 3.44 1.60", "W 1.64 -4.10 -0.03", "W -1.64 -4.10 -0.03", "W 3.32 -1.27 -0.06", "W -3.33 -1.27 -0.06", "W 0.00 4.42 -0.08"], "next_states_found": [{"higher_by_eV": {"HSE06": 0.1}, "net_spin_μB": 0, "structure": "One V lies 0.06 Å along the normal and 0.15 Å sideways from a site of W, with 1 C at 1.98 Å, 5 Se at 2.41 (×2), 2.51 (×2) and 2.53 Å and 6 W at 3.13, 3.17, 3.26, 3.30, 3.46 and 3.49 Å. One C lies 1.19 Å inwards and 0.12 Å sideways from a site of Se, with 1 V at 1.98 Å, 2 W at 1.99 and 2.11 Å and 1 Se at 2.17 Å. The two sites are 2.52 Å apart. The V and the C are 1.97 Å apart."}]}, {"charge": 0, "method": "HSE06", "net_spin_μB": 1, "structure": "One V lies 0.07 Å along the normal from a site of W, with 1 C at 2.05 Å, 5 Se at 2.47 (×4) and 2.50 Å and 6 W at 3.27 (×2) and 3.33 (×4) Å. One C lies 1.15 Å inwards and 0.05 Å sideways from a site of Se, with 2 W at 2.00 Å, 1 V at 2.05 Å and 1 Se at 2.22 Å. The two sites are 2.52 Å apart. The V and the C are 2.05 Å apart.", "largest_moments_μB": ["V 0.99", "W 0.06"], "Bader_charges_e": ["V +1.36", "C -1.08"], "one_electron_levels_in_the_gap_eV": {"HSE06": ["1.59: up, empty, 58% on W, 19% on Se, 19% on V", "2.01: up, empty, 46% on Se, 32% on W, 16% on C, 6% on V", "0.11: down, filled, 64% on W, 28% on Se, 6% on V", "0.82: down, empty, 56% on W, 25% on Se, 10% on V, 9% on C", "2.05: down, empty, 47% on Se, 33% on W, 17% on C"], "r²SCAN+rVV10 with spin–orbit coupling": ["0.25: empty", "1.14: empty", "1.25 (×2): empty"]}, "nearest_atoms": ["V 0.00 -1.30 -0.13", "C 0.00 0.67 0.44", "W 1.70 1.57 -0.13", "W -1.70 1.57 -0.13", "Se 0.00 0.58 -1.78", "Se 1.60 -2.15 1.55", "Se -1.60 -2.15 1.55", "Se -1.66 -2.24 -1.70", "Se 1.66 -2.24 -1.70", "Se -1.61 3.40 1.59", "Se 1.62 3.40 1.59", "Se 3.25 0.62 1.60", "Se -3.25 0.62 1.61", "W -1.66 -4.11 -0.03", "W 1.66 -4.11 -0.03", "W -3.32 -1.26 -0.06", "W 3.32 -1.26 -0.06", "W 0.00 4.41 -0.06"]}, {"charge": -1, "method": "HSE06", "net_spin_μB": 0, "structure": "One V lies 0.07 Å along the normal from a site of W, with 1 C at 1.94 Å, 5 Se at 2.46 (×4) and 2.51 Å and 6 W at 3.28 Å. One C lies 1.04 Å inwards and 0.08 Å sideways from a site of Se, with 1 V at 1.94 Å and 2 W at 2.04 Å. The two sites are 2.52 Å apart. The V and the C are 1.94 Å apart.", "Bader_charges_e": ["V +1.37", "C -1.05"], "one_electron_levels_in_the_gap_eV": {"HSE06": ["0.01: filled, 56% on W, 28% on Se, 13% on V", "0.16: filled, 55% on W, 25% on Se, 15% on V, 5% on C", "0.23: filled, 60% on W, 28% on Se, 9% on V", "1.91: empty, 43% on Se, 30% on W, 22% on C, 5% on V"], "r²SCAN+rVV10 with spin–orbit coupling": ["0.14 (×2): filled", "1.11 (×2): empty"]}, "charge_correction_eV": 0.75, "nearest_atoms": ["V 0.00 -0.91 -0.13", "C 0.00 0.91 0.54", "W -1.64 1.93 -0.13", "W 1.64 1.93 -0.13", "Se 0.00 0.95 -1.81", "Se 1.58 -1.77 1.55", "Se -1.58 -1.77 1.55", "Se 1.64 -1.86 -1.71", "Se -1.64 -1.86 -1.71", "Se -1.61 3.77 1.59", "Se 1.61 3.77 1.59", "Se 3.22 0.98 1.59", "Se -3.22 0.98 1.59", "W 1.65 -3.74 -0.03", "W -1.65 -3.74 -0.03", "W 3.29 -0.90 -0.06", "W -3.29 -0.90 -0.06"], "next_states_found": [{"higher_by_eV": {"HSE06": 0.63}, "net_spin_μB": 2, "structure": "One V lies 0.09 Å along the normal and 0.06 Å sideways from a site of W, with 1 C at 2.14 Å, 5 Se at 2.48 (×2), 2.49 (×2) and 2.51 Å and 6 W at 3.15 (×2), 3.31 (×2) and 3.33 (×2) Å. One C lies 0.79 Å inwards and 0.08 Å sideways from a site of Se, with 2 W at 1.98 Å and 1 V at 2.14 Å. The two sites are 2.52 Å apart. The V and the C are 2.14 Å apart."}]}, {"charge": -2, "method": "HSE06", "net_spin_μB": 1, "structure": "One V lies 0.06 Å along the normal and 0.12 Å sideways from a site of W, with 1 C at 1.95 Å, 5 Se at 2.49 (×4) and 2.51 Å and 6 W at 3.08 (×2), 3.29 (×2) and 3.39 (×2) Å. One C lies 0.79 Å inwards and 0.05 Å sideways from a site of Se, with 1 V at 1.95 Å and 2 W at 2.03 Å. The two sites are 2.52 Å apart. The V and the C are 1.95 Å apart.", "largest_moments_μB": ["C 0.40", "V -0.23", "Se 0.10", "W 0.07", "W 0.07", "W 0.06", "W 0.06"], "Bader_charges_e": ["V +1.38", "C -1.13"], "one_electron_levels_in_the_gap_eV": {"HSE06": ["0.10: up, filled, 53% on W, 30% on Se, 11% on V, 6% on C", "0.29 (×2): up, filled, 58% on W, 27% on Se, 11% on V", "0.98: up, filled, 37% on Se, 37% on W, 20% on C, 6% on V", "0.05: down, filled, 41% on W, 26% on Se, 26% on V, 6% on C", "0.30 (×2): down, filled, 58% on W, 27% on Se, 12% on V", "1.91: down, empty, 41% on Se, 36% on W, 19% on C, 5% on V"], "r²SCAN+rVV10 with spin–orbit coupling": ["0.25 (×2): filled", "0.74: filled", "1.27: empty"]}, "charge_correction_eV": 3.04, "nearest_atoms": ["V 0.00 -0.86 -0.12", "C 0.00 0.86 0.79", "W -1.55 1.80 -0.12", "W 1.55 1.80 -0.12", "Se 1.56 -1.84 1.55", "Se -1.56 -1.84 1.55", "Se 1.62 -1.92 -1.69", "Se -1.62 -1.92 -1.69", "Se 0.00 0.88 -1.92", "Se -1.61 3.68 1.59", "Se 3.20 0.91 1.59", "Se 1.61 3.68 1.59", "Se -3.20 0.91 1.59", "W 1.64 -3.83 -0.03", "W -1.64 -3.83 -0.03", "W 3.29 -0.99 -0.06", "W -3.29 -0.99 -0.06"]}], "lowest_neutral_shapes_of_the_search": [{"method": "r²SCAN+rVV10, roughly, in the small cell", "above_the_lowest_eV": 0.0, "net_spin_μB": 1, "structure": "One V lies 0.05 Å along the normal from a site of W, with 1 C at 2.04 Å, 5 Se at 2.48 (×4) and 2.53 Å and 6 W at 3.30 (×4) and 3.33 (×2) Å. One C lies 1.07 Å inwards from a site of Se, with 2 W at 2.01 Å, 1 V at 2.04 Å and 1 Se at 2.33 Å. The two sites are 2.52 Å apart. The V and the C are 2.04 Å apart."}, {"method": "r²SCAN+rVV10, roughly, in the small cell", "above_the_lowest_eV": 1.97, "net_spin_μB": 5, "structure": "One V lies 0.09 Å along the normal and 0.21 Å sideways from a site of W, with 1 C at 2.10 Å, 5 Se at 2.49, 2.54 (×2) and 2.56 (×2) Å and 6 W at 3.12 (×2), 3.34 (×2) and 3.56 (×2) Å. One C lies 0.78 Å inwards and 0.17 Å sideways from a site of Se, with 2 W at 1.99 Å and 1 V at 2.10 Å. The two sites are 2.52 Å apart. The V and the C are 2.09 Å apart."}], "run_times": ["r²SCAN+rVV10 single point in our DFT code (48 atoms): 18 s on 4 vCPUs (AMD EPYC).", "r²SCAN+rVV10 rough relaxations of the search, up to eight in turn, in our DFT code, 17 runs (48 atoms): 84 to 1,796 s each on 4 vCPUs (AMD EPYC 9755).", "relaxations with a learned potential, and not DFT (48 atoms): 3 s on one shared H100.", "r²SCAN+rVV10 single point in our DFT code, 6 runs (108 atoms): 36 to 208 s each on 16 vCPUs (AMD EPYC, AMD EPYC 9755).", "r²SCAN+rVV10 relaxation in our DFT code, 8 runs (108 atoms): 134 to 448 s each on 16 vCPUs (AMD EPYC 9755, Intel Xeon 6975P-C).", "HSE06 single point in our DFT code (108 atoms): 14 s on one H200.", "HSE06 relaxation in our DFT code, 10 runs (108 atoms): 15 to 46 s each on one H100.", "HSE06 search for a lower electronic state in our DFT code, 6 runs (108 atoms): 49 to 99 s each on one H100.", "screened hybrid single point in our DFT code (108 atoms): 24 s on one H100.", "screened hybrid single point with a search for a lower electronic state in our DFT code, 5 runs (108 atoms): 44 to 142 s each on one H100.", "rev-vdW-DF2 single point in our DFT code (108 atoms): 27 s on 16 vCPUs (AMD EPYC).", "rev-vdW-DF2 relaxation with a search for a lower electronic state in our DFT code, 5 runs (108 atoms): 88 to 430 s each on 16 vCPUs (AMD EPYC 9755, Intel Xeon 6975P-C).", "r²SCAN+rVV10 search for a lower electronic state in our DFT code, 5 runs (108 atoms): 402 to 1,082 s each on 16 vCPUs (AMD EPYC 9755, Intel Xeon 6975P-C).", "r²SCAN+rVV10 spin–orbit single point in our DFT code (108 atoms): 14 s on one H100.", "r²SCAN+rVV10 spin–orbit single point with a search for a lower electronic state in our DFT code, 4 runs (108 atoms): 22 to 52 s each on one H100."]}